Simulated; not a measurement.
{"formula": "BaPt3P3", "space_group": "Pm-3n", "property": "optical response and colour of a metal", "method": {"name": "r²SCAN", "program": "dft", "known_error": "In our tests on 21 metals, its reflectance near 633 nm missed the measured one by 4 percentage points in the median, but by 19 to 28 in copper, TiN and AuAl₂, and in an earlier test by 38 in VN."}, "notes": ["The spectrum is that of independent particles, without local fields or spin–orbit coupling. The free electrons' damping isn't calculated, but taken as 0.1 eV. The transitions between bands are smeared by 0.1 eV, and their lifetimes, which would smooth peaks and dips, are left out.", "A reflectance is a flat surface's at normal incidence, and the colour is that of its mirror reflection in daylight. They and ε are means over polarisations. The film is free-standing and has that mean ε, and the sunlight is AM1.5G. The sphere is far smaller than the wavelength, and a value for a range is a mean over photon energy.", "The lowest plasmon is taken as the first energy at which ε₁ rises through zero with an ε₂ under 2, or under 5 if that zero is sharp. The strongest peak of energy loss can lie far higher. Over 8 eV ε₁ often grazes zero, so the plasmon can be many eV wide, and another zero could have counted. Its energy hasn't been tested against measurement."], "values": {"unscreened_plasma_energy_of_free_electrons_eV": 4.54, "lowest_plasmon_eV": 13.89, "interband_onset_eV": null, "reflectance_percent": {"450 nm": 61, "550 nm": 72, "633 nm": 61, "650 nm": 60}, "permittivity_at_633_nm": {"ε1": -5.0, "ε2": 26}, "interband_ε2": {"0.5 eV": 49, "0.75 eV": 27, "1 eV": 18, "1.25 eV": 16, "1.5 eV": 18, "2 eV": 26, "3 eV": 4.3, "5 eV": 6.3}, "plasmonic_quality_−ε1/ε2_at_633_nm": 0.19, "colour_CIELAB": {"L*": 86, "a*": -6, "b*": 7, "C*": 9}, "sunlight_absorbed_by_an_opaque_piece_percent": 38, "daylight_through_a_10_nm_film_percent": 25, "absorption_of_a_small_sphere_in_water_um2_per_um3": {"400 to 700 nm": 29, "700 to 1350 nm": 6.7}, "mean_interband_ε2_from_800_to_2500_nm": 23}, "structure": {"cell": {"a": 6.611}, "sites": [["Ba", "2a", 0, 0, 0], ["Pt", "6c", 0.25, 0, 0.5], ["P", "6d", 0.25, 0.5, 0]], "relaxed_in": "r²SCAN", "starting_structure": "a calculated one from the Alexandria database"}, "ground_state": {"method": "r²SCAN", "program": "dft", "energy_above_hull_meV_per_atom": 96, "magnetic_order": "none"}, "notes_on_the_results": {"notes": ["The mean ε₁ first rises through zero at 1.42 eV, but with an ε₂ of 15 that is too damped to count as a plasmon. The lowest zero that is sharp, or has little loss, is the plasmon at 13.89 eV.", "Up to 8 eV, the mean ε₂ of the transitions between bands has local peaks of 25 at 1.9 eV and 7.0 at 5.5 eV. It is already over 1 at 0.3 eV, the lowest energy that is looked at, so no onset is given. A clear window, in which it stays under 1 just above the plasmon, is looked for only where the plasmon lies under 5 eV.", "Between 0.5 and 5 eV, a small sphere of it in water absorbs with its most prominent peak at 3.06 eV, where its cross-section for each volume is 76 μm² per μm³ and ε is −2.7 + 4.1i. The sphere's plasmon needs ε₁ near −3.5 and a small ε₂."]}, "run_times": {"this_property": ["r²SCAN single point with independent-particle optics (14 atoms, 256 k-points, 206 bands, k·p interpolation between the k-points): 66 s on 4 vCPUs (Intel Xeon)."]}}